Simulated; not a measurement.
{"material": "monolayer SnS₂ on CuZn(110)", "family": "contacts to monolayer semiconductors", "design": {"channel": "SnS2", "contact": "CuZn", "face": null}, "system": "monolayer SnS₂ on CuZn(110)", "channel": "SnS₂", "contact": "CuZn", "contact_structure": "B2", "contact_face": "(110)", "method": "One unstrained sheet on a slab of the contact, relaxed in r²SCAN+rVV10 by our DFT code, with 0.1 eV of Gaussian smearing, from a structure that the learned potential PET-MAD had chosen and relaxed. The free sheet's HSE06 band edges, with spin–orbit shifts from r²SCAN in VASP, are placed by the electrostatic potential at the sheet's innermost atoms. The values are the cells' weighted mean.", "check_against_measurements": {"summary": "Against published spectra of 18 monolayers on clean conductors (such as those of Bruix et al.), hole barriers were 0.20 eV off (root mean square, and 0.64 at worst), and the change from one channel to another 0.13 eV off, while three monolayer transistors' electron barriers (Xing et al. and Liu et al.) were 0.16 to 0.63 eV under the calculated ones. The change from one contact to another is much less sure: in those spectra it was 0.23 eV off, no better than predicting no change (0.20), and in devices, mostly of thicker flakes that were calculated as one sheet, it was 0.34 eV off against 0.42, a gain that rests on one laboratory's series, with only 5 of 14 large calculated changes measured at half their size or more. One more measured contact gave no result, as its relaxation didn't settle. A later comparison, with one spectrum each of MoSSe, WSSe, PtTe₂, phosphorene, arsenene and PbI₂ (such as that of Sakano et al.), was worse: their hole barriers were 0.38 eV off (0.73 for phosphorene), and a change of channel 0.41 eV, against 0.73 for predicting none. Beyond those, only the dichalcogenides of Mo and W, PtSe₂, InSe and GaSe were compared. The other properties, the metallic compounds and most of the other contacts weren't.", "properties": {"electron barrier": {"bar": "missed, with an error of 0.23 eV in a change of contact in spectra, against 0.20 for predicting no change, though it met the bar in devices and, over all the spectra, for a change of channel", "least_change_taken_as_resolved": "0.45 eV"}, "hole barrier": {"bar": "missed, with an error of 0.23 eV in a change of contact in spectra, against 0.20 for predicting no change, though it met the bar in devices and, over all the spectra, for a change of channel", "least_change_taken_as_resolved": "0.45 eV"}}, "failed": {"a barrier's change between two contacts, against spectra": "an error in a change of 0.23 eV, against a bar of 0.40 and 0.20 for predicting no change, though it beat that against devices"}}, "limits": "This is an ideal, clean and static contact to an undoped sheet, unlike a metal that is evaporated straight onto one. The free sheet's edges are moved rigidly, which leaves out the contact's screening of the gap and the mixing of their states. Barriers read from transistors can be far lower. Only pure Fe, Co and Ni have spin, and no charge density wave is looked for, though a contact's free top layer can relax into one. The sheet can shift one thin slab's work function by up to about 0.3 eV.", "caution": "Some of these results are doubtful; see the notes after them.", "definitions": "The electron barrier is the sheet's conduction edge less the Fermi level, and the hole barrier the Fermi level less its valence edge. The spacing is between the two facing planes of atoms. The work of separation parts the two without letting either relax.", "free_sheet": {"structure": "1T", "lattice_A": [3.655, 3.655], "ionisation_energy_eV": 7.399, "electron_affinity_eV": 4.935}, "values": {"electron_barrier_eV": 0.816, "hole_barrier_eV": 1.647, "work_function_of_slab_underside_eV": 4.861, "vacuum_level_change_on_adding_sheet_eV": 1.044, "rigid_work_of_separation_J_per_m2": 4.685, "spacing_between_outer_planes_A": 1.732}, "cells": [{"contact_thickness": "5 planes", "contact_strains": [0.0116, -0.0421], "area_A2": 92.56, "weight": 0.5, "values": {"electron_barrier_eV": 0.923, "hole_barrier_eV": 1.54, "work_function_of_slab_underside_eV": 4.944, "vacuum_level_change_on_adding_sheet_eV": 1.053, "rigid_work_of_separation_J_per_m2": 5.486, "spacing_between_outer_planes_A": 1.589}, "largest_force_eV_per_A": 0.03, "structure_from_learned_potential": {"cell_A": [[-1.828, 9.496, 0.0], [-9.138, -3.165, 0.0], [0.0, 0.0, 29.028]], "symbols": ["Sn", "S", "S", "Sn", "S", "S", "Sn", "S", "S", "Sn", "S", "S", "Sn", "S", "S", "Sn", "S", "S", "Sn", "S", "S", "Sn", "S", "S", "Zn", "Zn", "Zn", "Zn", "Zn", "Zn", "Zn", "Zn", "Cu", "Cu", "Cu", "Cu", "Cu", "Cu", "Cu", "Cu", "Zn", "Zn", "Zn", "Zn", "Zn", "Zn", "Zn", "Zn", "Cu", "Cu", "Cu", "Cu", "Cu", "Cu", "Cu", "Cu", "Zn", "Zn", "Zn", "Zn", "Zn", "Zn", "Zn", "Zn", "Cu", "Cu", "Cu", "Cu", "Cu", "Cu", "Cu", "Cu", "Zn", "Zn", "Zn", "Zn", "Zn", "Zn", "Zn", "Zn", "Cu", "Cu", "Cu", "Cu", "Cu", "Cu", "Cu", "Cu", "Zn", "Zn", "Zn", "Zn", "Zn", "Zn", "Zn", "Zn", "Cu", "Cu", "Cu", "Cu", "Cu", "Cu", "Cu", "Cu"], "positions_A": [[-12.069, 6.086, 19.627], [-12.106, 7.897, 21.842], [-9.804, 7.126, 17.436], [-13.99, 8.749, 20.424], [-13.97, 11.19, 21.097], [-12.188, 9.783, 17.064], [-8.425, 5.89, 19.39], [-8.444, 7.797, 21.111], [-6.454, 6.733, 17.845], [-10.513, 9.169, 20.334], [-10.309, 11.183, 21.91], [-8.576, 10.184, 17.295], [-11.904, 11.974, 19.598], [-11.96, 14.294, 20.824], [-10.386, 13.42, 17.413], [-4.668, 5.845, 19.509], [-4.654, 7.874, 21.051], [-2.87, 6.843, 18.083], [-6.6, 9.214, 20.171], [-6.636, 11.043, 22.028], [-4.721, 9.791, 16.968], [-8.458, 11.912, 20.391], [-8.404, 14.427, 20.9], [-6.637, 13.227, 17.483], [-4.5, -1.337, 15.987], [-8.476, -0.472, 15.923], [-0.019, -0.179, 15.812], [-4.617, 1.474, 18.022], [-7.654, 2.328, 15.921], [-3.142, 4.013, 15.875], [-7.057, 5.174, 16.048], [-2.549, 6.708, 15.816], [-6.127, 0.368, 15.206], [-10.009, 1.678, 15.279], [-1.802, 1.772, 15.437], [-5.444, 3.326, 15.29], [-9.359, 4.269, 15.301], [-4.833, 5.973, 15.25], [-6.818, -2.368, 15.343], [-2.254, -0.853, 15.192], [-4.455, 7.32, 13.221], [-6.511, -0.989, 13.221], [-9.024, 5.738, 13.221], [-1.942, 0.594, 13.221], [-5.826, 1.781, 13.221], [-1.256, 3.363, 13.221], [-5.14, 4.55, 13.221], [-9.709, 2.968, 13.221], [-4.226, -0.198, 13.736], [-8.11, 0.989, 13.736], [-8.795, -1.781, 13.736], [-3.541, 2.572, 13.736], [-7.425, 3.759, 13.736], [-2.856, 5.342, 13.736], [-6.739, 6.529, 13.736], [-2.17, 8.112, 13.736], [-2.513, 6.727, 11.525], [-4.569, -1.583, 11.525], [-7.082, 5.144, 11.525], [0.0, 0.0, 11.525], [-3.884, 1.187, 11.525], [-8.453, -0.396, 11.525], [-3.198, 3.957, 11.525], [-7.767, 2.374, 11.525], [-2.284, -0.791, 11.093], [-6.168, 0.396, 11.093], [-6.854, -2.374, 11.093], [-1.599, 1.978, 11.093], [-5.483, 3.166, 11.093], [-10.052, 1.583, 11.093], [-4.798, 5.935, 11.093], [-9.366, 4.353, 11.093], [-9.709, 2.968, 9.036], [-4.455, 7.32, 9.036], [-5.14, 4.55, 9.036], [-9.024, 5.738, 9.036], [-1.942, 0.594, 9.036], [-6.511, -0.989, 9.036], [-1.256, 3.363, 9.036], [-5.826, 1.781, 9.036], [-2.17, 8.112, 9.394], [-4.226, -0.198, 9.394], [-6.739, 6.529, 9.394], [-8.795, -1.781, 9.394], [-3.541, 2.572, 9.394], [-8.11, 0.989, 9.394], [-2.856, 5.342, 9.394], [-7.425, 3.759, 9.394], [-7.767, 2.374, 7.102], [-2.513, 6.727, 7.102], [-3.198, 3.957, 7.102], [-7.082, 5.144, 7.102], [0.0, 0.0, 7.102], [-4.569, -1.583, 7.102], [-8.453, -0.396, 7.102], [-3.884, 1.187, 7.102], [-9.366, 4.353, 7.0], [-2.284, -0.791, 7.0], [-4.798, 5.935, 7.0], [-6.854, -2.374, 7.0], [-1.599, 1.978, 7.0], [-6.168, 0.396, 7.0], [-10.052, 1.583, 7.0], [-5.483, 3.166, 7.0]]}, "structure_after_dft": {"cell_A": [[-1.828, 9.496, 0.0], [-9.138, -3.165, 0.0], [0.0, 0.0, 29.028]], "symbols": ["Sn", "S", "S", "Sn", "S", "S", "Sn", "S", "S", "Sn", "S", "S", "Sn", "S", "S", "Sn", "S", "S", "Sn", "S", "S", "Sn", "S", "S", "Zn", "Zn", "Zn", "Zn", "Zn", "Zn", "Zn", "Zn", "Cu", "Cu", "Cu", "Cu", "Cu", "Cu", "Cu", "Cu", "Zn", "Zn", "Zn", "Zn", "Zn", "Zn", "Zn", "Zn", "Cu", "Cu", "Cu", "Cu", "Cu", "Cu", "Cu", "Cu", "Zn", "Zn", "Zn", "Zn", "Zn", "Zn", "Zn", "Zn", "Cu", "Cu", "Cu", "Cu", "Cu", "Cu", "Cu", "Cu", "Zn", "Zn", "Zn", "Zn", "Zn", "Zn", "Zn", "Zn", "Cu", "Cu", "Cu", "Cu", "Cu", "Cu", "Cu", "Cu", "Zn", "Zn", "Zn", "Zn", "Zn", "Zn", "Zn", "Zn", "Cu", "Cu", "Cu", "Cu", "Cu", "Cu", "Cu", "Cu"], "positions_A": [[-11.751, 5.828, 19.73], [-11.934, 7.735, 21.94], [-9.674, 7.203, 17.173], [-13.809, 8.528, 20.586], [-13.722, 10.98, 20.978], [-12.097, 9.834, 17.037], [-8.237, 5.878, 19.789], [-8.24, 7.632, 21.742], [-5.952, 6.579, 17.279], [-10.164, 8.915, 20.54], [-10.087, 11.027, 22.011], [-7.96, 10.074, 17.388], [-11.554, 11.83, 19.742], [-11.776, 14.028, 21.098], [-10.244, 13.277, 17.219], [-4.437, 5.643, 19.317], [-4.446, 7.635, 20.964], [-2.533, 6.734, 18.1], [-6.554, 8.936, 20.373], [-6.435, 10.878, 22.152], [-4.286, 9.839, 17.058], [-8.248, 11.746, 20.466], [-8.041, 14.254, 20.937], [-6.465, 13.154, 17.442], [-4.484, -0.834, 16.446], [-8.469, -0.452, 15.848], [-0.114, -0.164, 15.804], [-4.079, 1.58, 18.264], [-7.503, 2.148, 15.997], [-3.063, 4.087, 15.818], [-7.128, 5.16, 15.882], [-2.556, 6.74, 15.808], [-6.127, 0.384, 15.164], [-9.91, 1.754, 15.298], [-1.792, 1.844, 15.372], [-5.369, 3.24, 15.27], [-9.397, 4.322, 15.26], [-4.841, 6.005, 15.302], [-6.731, -2.299, 15.25], [-2.363, -0.857, 15.184], [-4.455, 7.32, 13.205], [-6.511, -0.989, 13.205], [-9.024, 5.738, 13.205], [-1.942, 0.594, 13.205], [-5.826, 1.781, 13.205], [-1.256, 3.363, 13.205], [-5.14, 4.55, 13.205], [-9.709, 2.968, 13.205], [-4.226, -0.198, 13.692], [-8.11, 0.989, 13.692], [-8.795, -1.781, 13.692], [-3.541, 2.572, 13.692], [-7.425, 3.759, 13.692], [-2.856, 5.342, 13.692], [-6.739, 6.529, 13.692], [-2.17, 8.112, 13.692], [-2.513, 6.727, 11.484], [-4.569, -1.583, 11.484], [-7.082, 5.144, 11.484], [0.0, 0.0, 11.484], [-3.884, 1.187, 11.484], [-8.453, -0.396, 11.484], [-3.198, 3.957, 11.484], [-7.767, 2.374, 11.484], [-2.284, -0.791, 11.089], [-6.168, 0.396, 11.089], [-6.854, -2.374, 11.089], [-1.599, 1.978, 11.089], [-5.483, 3.166, 11.089], [-10.052, 1.583, 11.089], [-4.798, 5.935, 11.089], [-9.366, 4.353, 11.089], [-9.709, 2.968, 9.041], [-4.455, 7.32, 9.041], [-5.14, 4.55, 9.041], [-9.024, 5.738, 9.041], [-1.942, 0.594, 9.041], [-6.511, -0.989, 9.041], [-1.256, 3.363, 9.041], [-5.826, 1.781, 9.041], [-2.17, 8.112, 9.345], [-4.226, -0.198, 9.345], [-6.739, 6.529, 9.345], [-8.795, -1.781, 9.345], [-3.541, 2.572, 9.345], [-8.11, 0.989, 9.345], [-2.856, 5.342, 9.345], [-7.425, 3.759, 9.345], [-7.767, 2.374, 7.062], [-2.513, 6.727, 7.062], [-3.198, 3.957, 7.062], [-7.082, 5.144, 7.062], [0.0, 0.0, 7.062], [-4.569, -1.583, 7.062], [-8.453, -0.396, 7.062], [-3.884, 1.187, 7.062], [-9.366, 4.353, 7.024], [-2.284, -0.791, 7.024], [-4.798, 5.935, 7.024], [-6.854, -2.374, 7.024], [-1.599, 1.978, 7.024], [-6.168, 0.396, 7.024], [-10.052, 1.583, 7.024], [-5.483, 3.166, 7.024]]}}, {"contact_thickness": "6 planes", "contact_strains": [0.0116, -0.0421], "area_A2": 92.56, "weight": 0.5, "values": {"electron_barrier_eV": 0.709, "hole_barrier_eV": 1.755, "work_function_of_slab_underside_eV": 4.777, "vacuum_level_change_on_adding_sheet_eV": 1.034, "rigid_work_of_separation_J_per_m2": 3.883, "spacing_between_outer_planes_A": 1.875}, "largest_force_eV_per_A": 0.022, "structure_from_learned_potential": {"cell_A": [[-1.828, 9.496, 0.0], [-9.138, -3.165, 0.0], [0.0, 0.0, 31.191]], "symbols": ["Sn", "S", "S", "Sn", "S", "S", "Sn", "S", "S", "Sn", "S", "S", "Sn", "S", "S", "Sn", "S", "S", "Sn", "S", "S", "Sn", "S", "S", "Zn", "Zn", "Zn", "Zn", "Zn", "Zn", "Zn", "Zn", "Cu", "Cu", "Cu", "Cu", "Cu", "Cu", "Cu", "Cu", "Zn", "Zn", "Zn", "Zn", "Zn", "Zn", "Zn", "Zn", "Cu", "Cu", "Cu", "Cu", "Cu", "Cu", "Cu", "Cu", "Zn", "Zn", "Zn", "Zn", "Zn", "Zn", "Zn", "Zn", "Cu", "Cu", "Cu", "Cu", "Cu", "Cu", "Cu", "Cu", "Zn", "Zn", "Zn", "Zn", "Zn", "Zn", "Zn", "Zn", "Cu", "Cu", "Cu", "Cu", "Cu", "Cu", "Cu", "Cu", "Zn", "Zn", "Zn", "Zn", "Zn", "Zn", "Zn", "Zn", "Cu", "Cu", "Cu", "Cu", "Cu", "Cu", "Cu", "Cu", "Zn", "Zn", "Zn", "Zn", "Zn", "Zn", "Zn", "Zn", "Cu", "Cu", "Cu", "Cu", "Cu", "Cu", "Cu", "Cu"], "positions_A": [[-17.086, 2.283, 22.194], [-17.099, 4.181, 24.144], [-14.887, 3.11, 19.639], [-19.018, 4.921, 22.633], [-18.921, 7.406, 23.26], [-17.251, 6.2, 19.753], [-13.402, 2.056, 21.747], [-13.463, 3.972, 23.433], [-11.586, 3.264, 20.414], [-15.499, 5.057, 22.319], [-15.352, 7.4, 23.359], [-13.157, 6.529, 19.395], [-17.075, 8.274, 21.726], [-16.941, 10.386, 23.183], [-15.44, 9.423, 19.926], [-9.755, 2.152, 21.819], [-9.73, 4.077, 23.451], [-7.902, 3.078, 20.336], [-11.635, 5.41, 22.293], [-11.775, 7.406, 24.191], [-9.312, 5.805, 19.353], [-13.204, 8.209, 22.154], [-13.393, 10.567, 23.184], [-11.897, 9.89, 19.498], [-4.701, -1.404, 18.374], [-8.296, -0.422, 18.253], [-0.168, 0.021, 18.106], [-3.873, 1.275, 18.212], [-7.739, 2.385, 18.129], [-3.076, 3.999, 18.192], [-7.156, 5.083, 18.221], [-2.514, 6.684, 18.122], [-6.13, 0.539, 17.582], [-10.0, 1.669, 17.576], [-1.55, 2.011, 17.657], [-5.434, 3.21, 17.68], [-9.399, 4.302, 17.584], [-4.789, 5.855, 17.609], [-6.88, -2.373, 17.565], [-2.376, -1.019, 17.543], [-4.455, 7.32, 15.516], [-6.511, -0.989, 15.516], [-9.024, 5.738, 15.516], [-1.942, 0.594, 15.516], [-5.826, 1.781, 15.516], [-1.256, 3.363, 15.516], [-5.14, 4.55, 15.516], [-9.709, 2.968, 15.516], [-4.226, -0.198, 16.05], [-8.11, 0.989, 16.05], [-8.795, -1.781, 16.05], [-3.541, 2.572, 16.05], [-7.425, 3.759, 16.05], [-2.856, 5.342, 16.05], [-6.739, 6.529, 16.05], [-2.17, 8.112, 16.05], [-2.513, 6.727, 13.844], [-4.569, -1.583, 13.844], [-7.082, 5.144, 13.844], [0.0, 0.0, 13.844], [-3.884, 1.187, 13.844], [-8.453, -0.396, 13.844], [-3.198, 3.957, 13.844], [-7.767, 2.374, 13.844], [-2.284, -0.791, 13.375], [-6.168, 0.396, 13.375], [-6.854, -2.374, 13.375], [-1.599, 1.978, 13.375], [-5.483, 3.166, 13.375], [-10.052, 1.583, 13.375], [-4.798, 5.935, 13.375], [-9.366, 4.353, 13.375], [-9.709, 2.968, 11.278], [-4.455, 7.32, 11.278], [-5.14, 4.55, 11.278], [-9.024, 5.738, 11.278], [-1.942, 0.594, 11.278], [-6.511, -0.989, 11.278], [-1.256, 3.363, 11.278], [-5.826, 1.781, 11.278], [-2.17, 8.112, 11.729], [-4.226, -0.198, 11.729], [-6.739, 6.529, 11.729], [-8.795, -1.781, 11.729], [-3.541, 2.572, 11.729], [-8.11, 0.989, 11.729], [-2.856, 5.342, 11.729], [-7.425, 3.759, 11.729], [-7.767, 2.374, 9.563], [-2.513, 6.727, 9.563], [-3.198, 3.957, 9.563], [-7.082, 5.144, 9.563], [0.0, 0.0, 9.563], [-4.569, -1.583, 9.563], [-8.453, -0.396, 9.563], [-3.884, 1.187, 9.563], [-9.366, 4.353, 9.135], [-2.284, -0.791, 9.135], [-4.798, 5.935, 9.135], [-6.854, -2.374, 9.135], [-1.599, 1.978, 9.135], [-6.168, 0.396, 9.135], [-10.052, 1.583, 9.135], [-5.483, 3.166, 9.135], [-5.826, 1.781, 7.0], [-9.709, 2.968, 7.0], [-1.256, 3.363, 7.0], [-5.14, 4.55, 7.0], [-9.024, 5.738, 7.0], [-4.455, 7.32, 7.0], [-6.511, -0.989, 7.0], [-1.942, 0.594, 7.0], [-7.425, 3.759, 7.443], [-2.17, 8.112, 7.443], [-2.856, 5.342, 7.443], [-6.739, 6.529, 7.443], [-8.795, -1.781, 7.443], [-4.226, -0.198, 7.443], [-8.11, 0.989, 7.443], [-3.541, 2.572, 7.443]]}, "structure_after_dft": {"cell_A": [[-1.828, 9.496, 0.0], [-9.138, -3.165, 0.0], [0.0, 0.0, 31.191]], "symbols": ["Sn", "S", "S", "Sn", "S", "S", "Sn", "S", "S", "Sn", "S", "S", "Sn", "S", "S", "Sn", "S", "S", "Sn", "S", "S", "Sn", "S", "S", "Zn", "Zn", "Zn", "Zn", "Zn", "Zn", "Zn", "Zn", "Cu", "Cu", "Cu", "Cu", "Cu", "Cu", "Cu", "Cu", "Zn", "Zn", "Zn", "Zn", "Zn", "Zn", "Zn", "Zn", "Cu", "Cu", "Cu", "Cu", "Cu", "Cu", "Cu", "Cu", "Zn", "Zn", "Zn", "Zn", "Zn", "Zn", "Zn", "Zn", "Cu", "Cu", "Cu", "Cu", "Cu", "Cu", "Cu", "Cu", "Zn", "Zn", "Zn", "Zn", "Zn", "Zn", "Zn", "Zn", "Cu", "Cu", "Cu", "Cu", "Cu", "Cu", "Cu", "Cu", "Zn", "Zn", "Zn", "Zn", "Zn", "Zn", "Zn", "Zn", "Cu", "Cu", "Cu", "Cu", "Cu", "Cu", "Cu", "Cu", "Zn", "Zn", "Zn", "Zn", "Zn", "Zn", "Zn", "Zn", "Cu", "Cu", "Cu", "Cu", "Cu", "Cu", "Cu", "Cu"], "positions_A": [[-17.096, 2.285, 22.139], [-17.112, 4.213, 24.053], [-14.924, 3.126, 19.617], [-19.038, 4.887, 22.516], [-18.93, 7.358, 23.176], [-17.255, 6.131, 19.757], [-13.431, 2.028, 21.66], [-13.466, 3.938, 23.38], [-11.593, 3.283, 20.356], [-15.473, 5.078, 22.273], [-15.334, 7.398, 23.355], [-13.132, 6.544, 19.382], [-17.075, 8.241, 21.66], [-16.973, 10.362, 23.113], [-15.42, 9.422, 19.857], [-9.751, 2.109, 21.704], [-9.741, 4.05, 23.35], [-7.904, 3.076, 20.253], [-11.661, 5.39, 22.236], [-11.75, 7.412, 24.149], [-9.325, 5.823, 19.332], [-13.205, 8.164, 22.141], [-13.409, 10.544, 23.082], [-11.893, 9.852, 19.53], [-4.71, -1.416, 18.316], [-8.301, -0.373, 18.246], [-0.178, 0.008, 18.082], [-3.843, 1.243, 18.147], [-7.734, 2.411, 18.069], [-3.08, 4.003, 18.143], [-7.178, 5.109, 18.176], [-2.521, 6.64, 18.082], [-6.132, 0.542, 17.613], [-9.986, 1.634, 17.595], [-1.536, 2.031, 17.662], [-5.43, 3.194, 17.688], [-9.416, 4.3, 17.599], [-4.812, 5.859, 17.616], [-6.908, -2.344, 17.57], [-2.381, -1.04, 17.558], [-4.455, 7.32, 15.537], [-6.511, -0.989, 15.537], [-9.024, 5.738, 15.537], [-1.942, 0.594, 15.537], [-5.826, 1.781, 15.537], [-1.256, 3.363, 15.537], [-5.14, 4.55, 15.537], [-9.709, 2.968, 15.537], [-4.226, -0.198, 16.021], [-8.11, 0.989, 16.021], [-8.795, -1.781, 16.021], [-3.541, 2.572, 16.021], [-7.425, 3.759, 16.021], [-2.856, 5.342, 16.021], [-6.739, 6.529, 16.021], [-2.17, 8.112, 16.021], [-2.513, 6.727, 13.829], [-4.569, -1.583, 13.829], [-7.082, 5.144, 13.829], [0.0, 0.0, 13.829], [-3.884, 1.187, 13.829], [-8.453, -0.396, 13.829], [-3.198, 3.957, 13.829], [-7.767, 2.374, 13.829], [-2.284, -0.791, 13.419], [-6.168, 0.396, 13.419], [-6.854, -2.374, 13.419], [-1.599, 1.978, 13.419], [-5.483, 3.166, 13.419], [-10.052, 1.583, 13.419], [-4.798, 5.935, 13.419], [-9.366, 4.353, 13.419], [-9.709, 2.968, 11.327], [-4.455, 7.32, 11.327], [-5.14, 4.55, 11.327], [-9.024, 5.738, 11.327], [-1.942, 0.594, 11.327], [-6.511, -0.989, 11.327], [-1.256, 3.363, 11.327], [-5.826, 1.781, 11.327], [-2.17, 8.112, 11.715], [-4.226, -0.198, 11.715], [-6.739, 6.529, 11.715], [-8.795, -1.781, 11.715], [-3.541, 2.572, 11.715], [-8.11, 0.989, 11.715], [-2.856, 5.342, 11.715], [-7.425, 3.759, 11.715], [-7.767, 2.374, 9.565], [-2.513, 6.727, 9.565], [-3.198, 3.957, 9.565], [-7.082, 5.144, 9.565], [0.0, 0.0, 9.565], [-4.569, -1.583, 9.565], [-8.453, -0.396, 9.565], [-3.884, 1.187, 9.565], [-9.366, 4.353, 9.193], [-2.284, -0.791, 9.193], [-4.798, 5.935, 9.193], [-6.854, -2.374, 9.193], [-1.599, 1.978, 9.193], [-6.168, 0.396, 9.193], [-10.052, 1.583, 9.193], [-5.483, 3.166, 9.193], [-5.826, 1.781, 7.064], [-9.709, 2.968, 7.064], [-1.256, 3.363, 7.064], [-5.14, 4.55, 7.064], [-9.024, 5.738, 7.064], [-4.455, 7.32, 7.064], [-6.511, -0.989, 7.064], [-1.942, 0.594, 7.064], [-7.425, 3.759, 7.472], [-2.17, 8.112, 7.472], [-2.856, 5.342, 7.472], [-6.739, 6.529, 7.472], [-8.795, -1.781, 7.472], [-4.226, -0.198, 7.472], [-8.11, 0.989, 7.472], [-3.541, 2.572, 7.472]]}}], "notes_on_the_results": {"notes": ["in the first cell, the contact's top atoms have rearranged, by up to 2.06 Å over the learned potential's relaxation and DFT's, while the slab's underside was held flat, so the barriers and the step in the vacuum level include any change that this makes in the contact", "in the first cell, the atoms of the sheet's lowest plane lie from 1.29 to 2.35 Å over the contact's top plane, and the barriers are means over places that differ by up to 0.67 eV", "in the second cell, the atoms of the sheet's lowest plane lie from 1.45 to 2.47 Å over the contact's top plane, and the barriers are means over places that differ by up to 0.58 eV", "a bond in the sheet has changed by over 10%, so the barriers only say where the free sheet's edges would lie"]}, "run_times": ["starting structure from the learned potential PET-MAD, 2 runs (104 to 120 atoms): 121 to 125 s each on 16 vCPUs (AMD EPYC).", "r²SCAN+rVV10 relaxation in our DFT code, 2 runs (104 to 120 atoms): 1,072 to 1,769 s each on 60 vCPUs (AMD EPYC, Intel Xeon).", "r²SCAN+rVV10 single point in our DFT code, 2 runs (104 to 120 atoms): 189 to 202 s each on 60 vCPUs (AMD EPYC).", "r²SCAN+rVV10 single points on the whole and its two parts in our DFT code, 2 runs (104 to 120 atoms): 214 to 760 s each on 60 vCPUs (AMD EPYC, Intel Xeon)."]}